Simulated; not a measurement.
{"step": "CHCHCO* → C2H2* + CO*", "face": "Rh(211)", "about": "Part of a network of reactions for the thermal atomic layer deposition of Rh on itself. The slab was cut from the crystal at rev-vdW-DF2's lattice (a = 3.811 Å), and is 8.4 Å thick, with its lowest 50% of atoms held. It has (111) terraces three atoms wide, between (100) steps. In rev-vdW-DF2's tests of this slab with Cl, CO and an adatom, a finer k-mesh than the energies' moved an energy of adsorption by up to 0.02 eV (1.3%), a wider cell (where the site was the same) by 0.006 eV (0.4%), and more held layers by 0.03 eV (1.7%), where the percentages are of those energies' mean size. The clean slab has no moment in rev-vdW-DF2, but r²SCAN+rVV10 has a magnetic state that is 2 meV an atom lower, which isn't used.", "method": "Plane-wave PAW DFT in our DFT code. rev-vdW-DF2 made the structures and vibrations, from starts that learned potentials proposed, and r²SCAN+rVV10, optB88-vdW and RPBE are single points on those structures. optB88-vdW is close kin to rev-vdW-DF2, so their agreement shows little, and RPBE has no dispersion, so it binds large fragments too weakly. A star marks what is adsorbed. Each fragment is alone in its cell on a clean face, where a film that grows is crowded and rough. Energies are electronic, with no zero-point energy unless they say so. The slab is Rh72, with its lowest 36 atoms held, in a cell of 1.07 nm² by 25 Å, with a dipole correction. Its k-mesh is 2×2 shifted for structures and 3×3 for energies, which are extrapolated from a Gaussian smearing of 0.2 eV. Each energy had a search for lower electronic states. rev-vdW-DF2's also tested for a magnet, and the other methods have spin only where it found one. Wavenumbers are with the slab held still, so by the reduced mass the stretch of a bond to one of its atoms is too low, by up to about half where that atom is much the lighter. Reactants and products are each at their lowest found, and apart, from runs that aren't among those timed here. Atoms count as bonded within 1.22 times the sum of their covalent radii plus 0.1 Å, and hollows of different stacking aren't told apart.", "search": "The learned potential PET-MAD began 18 scans and 40 guesses with the bonds half made, and refined the lowest, which it also tried at 24 other places. Another learned potential climbed from 32 copies of the lowest tops. DFT tried 2 of the lowest paths, and a lower one may exist. Moves between sites and conformers are taken to be faster than the step. One calculator jumped between all these structures, which is the likely cause of any warning on its trajectory's energy.", "known_errors": ["Against 15 barriers of small molecules on Ru, Rh, Ir and NiAl, derived from measurements (three are those of functionals that match molecular beams, one of them RPBE), the mean absolute error was 0.41 eV (46% of the mean size) in rev-vdW-DF2, 0.50 (55%) in r²SCAN+rVV10, 0.35 (39%) in optB88-vdW and 0.16 (18%) in RPBE. On average rev-vdW-DF2 put the 7 from the gas 0.56 eV (77%) too low, the 5 splittings on the surface 0.29 eV (31%) too low and the 3 recombinations 0.28 eV (22%) too high. In rev-vdW-DF2, 29 differences between them of over 0.2 eV (0.87 on average) were 58% off, and 86% had the right sign. So rev-vdW-DF2 missed our pass mark (0.2 eV and 25%, with differences under 50% off and 85% right in sign). RPBE met it. Trends between faces are barely tested. No measured case had a halogen, a precursor or a large ligand, or was on Mo or a silicide.", "A random 162 steps were searched again on PET-MAD alone, about three times as hard and from another seed. In rev-vdW-DF2 its top was over 0.1 eV lower (about 14% of a typical barrier) in 24, and that much higher in 11. Only 10 of the lower ones were converged saddles that lead to the products, and those were at most 0.5 eV lower.", "As a test of the program alone, VASP made r²SCAN+rVV10 single points on the same structures for 1099 steps of smaller fragments without spin. Its barriers differed from our DFT code's by a mean 0.004 eV (0.6% of their mean size), and by at most 0.03."], "outcome": "The top is a saddle that was converged on DFT's forces, with a negative curvature along its mode. DFT relaxations from its two sides gave the structures before and after it. Those could stop at 0.05 eV/Å, so either may be a shelf and no true minimum.", "top_above_the_reactants_eV": {"rev-vdW-DF2": 0.44, "r²SCAN+rVV10": 0.43, "optB88-vdW": 0.51, "RPBE": 0.49, "range": "0.08 eV, 17% of their mean size (0.08 eV without RPBE)"}, "reaction_energy_eV": {"rev-vdW-DF2": -1.02, "r²SCAN+rVV10": -1.07, "optB88-vdW": -0.97, "RPBE": -1.09, "range": "0.12 eV, 12% of their mean size (0.10 eV without RPBE)", "signs": "agree"}, "rates": {"about": "By transition-state theory, at kT/h over the highest in free energy of the top and the two sides, with no tunnelling, diffusion or count of equivalent paths. Where two fragments meet, a constant is per site, and is to be multiplied by both coverages. The adsorbate's atoms vibrate harmonically on a rigid slab, with imaginary modes and those under 50 cm⁻¹ raised to that, which understates the entropy of what is loosely bound.", "°C": [200, 300, 400], "forward": {"rev-vdW-DF2_zero_point_change_to_the_top_eV": -0.07, "rev-vdW-DF2_prefactor_over_the_top_at_300_°C_per_s": "1.3e+13", "log10_rate_constant_per_s": {"rev-vdW-DF2": [9.1, 9.8, 10.4], "r²SCAN+rVV10": [9.2, 9.9, 10.5], "optB88-vdW": [8.3, 9.2, 9.9], "RPBE": [8.6, 9.4, 10.0], "range": [0.9, 0.7, 0.6], "range_without_RPBE": [0.9, 0.7, 0.6]}}, "backward": {"rev-vdW-DF2_zero_point_change_to_the_top_eV": 0.0, "rev-vdW-DF2_prefactor_over_the_top_at_300_°C_per_s": "1.9e+12", "log10_rate_constant_per_s": {"rev-vdW-DF2": [-3.3, -0.6, 1.4], "r²SCAN+rVV10": [-3.8, -1.0, 1.0], "optB88-vdW": [-3.5, -0.8, 1.2], "RPBE": [-4.5, -1.6, 0.5], "range": [1.2, 1.0, 0.9], "range_without_RPBE": [0.5, 0.4, 0.4]}}}, "in_rev-vdW-DF2": {"apart": {"CHCHCO*": "C to 2 Rh; C to 1 Rh (×2); O to 1 Rh", "C2H2*": "C to 2 Rh (×2)", "CO*": "C to 2 Rh"}, "along_the_path": {"before": {"eV_against_the_top_on_the_structures_mesh": -0.4, "parting_C3–C5_Å": 1.46, "bonded": "C to 2 Rh (×2); C to 1 Rh; O to 1 Rh"}, "top": {"eV_against_the_top_on_the_structures_mesh": 0.0, "parting_C3–C5_Å": 1.77, "bonded": "C to 2 Rh (×3)"}, "after": {"eV_against_the_top_on_the_structures_mesh": -1.03, "parting_C3–C5_Å": 4.0, "bonded": "C to 2 Rh (×3)"}}, "at_the_top": {"bonds_to_the_slab_Å": {"C1–Rh(s)": [2.01, 2.09], "C3–Rh(s)": [2.13, 2.2], "C5–Rh(s)": [2.02, 2.08]}, "own_bonds_Å": {"C1–H2": 1.1, "C1–C3": 1.43, "C3–H4": 1.1, "C3–C5": 1.77, "C5–O6": 1.21}, "bader_charge_e": -0.55, "bader_charges_e": {"C1": -0.2, "H2": 0.07, "C3": -0.21, "H4": 0.07, "C5": 0.8, "O6": -1.08}, "work_function_eV": {"clean": 5.15, "with_it": 5.06}, "d_band_centre_of_the_bonded_atoms_when_clean_eV": -1.73, "largest_move_of_a_slab_atom_Å": 0.14, "wavenumbers_cm-1": "383i 122 158 287 317 352 369 457 479 572 748 889 1017 1130 1159 1624 2983 2999", "structure_Å": "C1 0.00 0.00 0.73; H2 0.84 -0.06 1.43; C3 -1.32 0.16 1.24; H4 -1.49 0.09 2.32; C5 -1.94 1.74 0.71; O6 -2.01 2.59 1.56; Rh(s) 0.41 0.16 -1.24; Rh(s) -1.05 -1.68 0.06; Rh(s) -3.12 0.15 0.09; Rh(s) -1.69 1.88 -1.30"}}, "run_times": ["a search for a fragment's poses with the learned potential PET-MAD (78 atoms): 615 s on 16 vCPUs (AMD EPYC).", "a search for a step's saddles with the learned potential PET-MAD (78 atoms): 446 s on 16 vCPUs (Intel Xeon).", "rev-vdW-DF2 search for a saddle and its ends in our DFT code, with the learned potential PET-MAD choosing the steps (78 atoms): 1,478 s on 16 vCPUs (Intel Xeon).", "rev-vdW-DF2 relaxation of a slab in our DFT code (72 atoms): 34 s on 16 vCPUs (AMD EPYC).", "rev-vdW-DF2 single point on a slab in our DFT code, with a search for lower electronic states, 3 runs (72 to 78 atoms): 25 to 452 s each on 16 vCPUs (AMD EPYC).", "r²SCAN+rVV10 single point on a slab in our DFT code, with a search for lower electronic states, 2 runs (72 to 78 atoms): 122 to 164 s each on 16 vCPUs (AMD EPYC).", "optB88-vdW single point on a slab in our DFT code, with a search for lower electronic states, 2 runs (72 to 78 atoms): 38 to 67 s each on 16 vCPUs (AMD EPYC).", "RPBE single point on a slab in our DFT code, with a search for lower electronic states, 2 runs (72 to 78 atoms): 29 to 64 s each on 16 vCPUs (AMD EPYC, Intel Xeon).", "searches for saddles and their ends with a learned potential, and not DFT (78 atoms): 16 s on one shared H100.", "rev-vdW-DF2 force constants of an adsorbate by finite differences in our DFT code (78 atoms): 862 s on 16 vCPUs (Intel Xeon)."]}